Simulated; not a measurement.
{"formula": "Sc3Cu4Si4", "space_group": "Immm", "property": "optical response and colour of a metal", "method": {"name": "r²SCAN", "program": "dft", "known_error": "In our tests on 21 metals, its reflectance near 633 nm missed the measured one by 4 percentage points in the median, but by 19 to 28 in copper, TiN and AuAl₂, and in an earlier test by 38 in VN."}, "notes": ["The spectrum is that of independent particles, without local fields or spin–orbit coupling. The free electrons' damping isn't calculated, but taken as 0.1 eV. The transitions between bands are smeared by 0.1 eV, and their lifetimes, which would smooth peaks and dips, are left out.", "A reflectance is a flat surface's at normal incidence, and the colour is that of its mirror reflection in daylight. They and ε are means over polarisations. The film is free-standing and has that mean ε, and the sunlight is AM1.5G. The sphere is far smaller than the wavelength, and a value for a range is a mean over photon energy.", "r²SCAN puts the filled d bands of Cu too high, so any transitions from them begin too low, in a true metal by some tenths of an eV.", "The lowest plasmon is taken as the first energy at which ε₁ rises through zero with an ε₂ under 2, or under 5 if that zero is sharp. The strongest peak of energy loss can lie far higher. Over 8 eV ε₁ often grazes zero, so the plasmon can be many eV wide, and another zero could have counted. Its energy hasn't been tested against measurement.", "The remaining notes are on the crystal's structure and ground state.", "A crystal with this formula and space group has been made, but this one began from another, predicted structure, and needn't have the same arrangement of atoms."], "values": {"unscreened_plasma_energy_of_free_electrons_eV": 3.61, "least_unscreened_plasma_energy_over_polarisations_eV": 2.31, "polarisation_of_plasmon_and_onset": "along a", "lowest_plasmon_eV": 15.92, "interband_onset_eV": null, "reflectance_percent": {"450 nm": 42, "550 nm": 42, "633 nm": 48, "650 nm": 50}, "permittivity_at_633_nm": {"ε1": 0.24, "ε2": 13}, "interband_ε2": {"0.5 eV": 55, "0.75 eV": 45, "1 eV": 38, "1.25 eV": 27, "1.5 eV": 17, "2 eV": 13, "3 eV": 12, "5 eV": 9.8}, "colour_CIELAB": {"L*": 71, "a*": 4, "b*": 2, "C*": 5}, "sunlight_absorbed_by_an_opaque_piece_percent": 45, "daylight_through_a_10_nm_film_percent": 36, "width_of_hyperbolic_range_eV": 0.0, "absorption_of_a_small_sphere_in_water_um2_per_um3": {"400 to 700 nm": 18, "700 to 1350 nm": 6.6}, "mean_interband_ε2_from_800_to_2500_nm": 36}, "structure": {"cell": {"a": 3.687, "b": 3.9, "c": 23.657}, "sites": [["Sc", "2a", 0, 0, 0], ["Sc", "4j", 0.5, 0, 0.3521], ["Cu", "4i", 0, 0, 0.2523], ["Cu", "4j", 0.5, 0, 0.0952], ["Si", "4i", 0, 0, 0.4511], ["Si", "4j", 0.5, 0, 0.1902]], "relaxed_in": "r²SCAN", "starting_structure": "a calculated one from the Alexandria database"}, "ground_state": {"method": "r²SCAN", "program": "dft", "energy_above_hull_meV_per_atom": 70, "magnetic_order": "none"}, "notes_on_the_results": {"notes": ["The free electrons' plasma energy is 3.61 eV (4.4 along a, 3.7 along b and 2.3 along c). The plasmon is given for light polarised along a, where the crystal conducts best. That polarisation's ε₁ first rises through zero at 2.01 eV, but with an ε₂ of 8.9 that is too damped to count as a plasmon. The lowest zero that is sharp, or has little loss, is the plasmon at 15.92 eV.", "For light polarised along a, the ε₂ of the transitions between bands is already over 1 at 0.3 eV, the lowest energy that is looked at, so no onset is given. A clear window, in which it stays under 1 just above the plasmon, is looked for only where the plasmon lies under 5 eV.", "At 633 nm, by axis, ε is −1.0 + 9.4i along a, 6.1 + 18i along b and −4.3 + 10i along c. Depending on the polarisation, it reflects 44% along a, 48% along b and 53% along c, a contrast of 10 points by the unrounded values.", "The absorption of a small sphere of it in water has no strong, clear peak between 0.5 and 5 eV, but rises to 51 μm² per μm³ by 5 eV. The sphere's plasmon needs ε₁ near −3.5 and a small ε₂.", "From 3.99 eV to 4.80 eV, ε₁ is negative for one polarisation and positive for another, and that is the widest of several such stretches. But to count as hyperbolic it has to be larger in size than ε₂ in both, and no such range is 0.05 eV wide. Within that stretch it comes nearest at 4.59 eV, where ε is 0.16 + 8.5i along a, −1.3 + 11i along b and 1.7 + 13i along c.", "The remaining notes are on the crystal's structure and ground state.", "The crystal lies 70 meV per atom above another structure of this formula, one from the Materials Project in space group Immm too but with its atoms arranged differently."]}, "run_times": {"this_property": ["r²SCAN single point with independent-particle optics (11 atoms, 400 k-points, 100-point k-mesh for the optics, 132 bands, k·p interpolation between the k-points): 2.2 min on 4 vCPUs (Intel Xeon)."]}}